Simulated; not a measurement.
{"formula": "Zr4N", "space_group": "Pm-3m", "property": "Bader charges", "method": {"name": "r²SCAN, with Bader's analysis of the density", "program": "our DFT code", "known_error": "In our tests on over 100 crystals, our DFT code's and VASP's mean charges of an element differed by 0.01 e in the median, and by about 0.3 e at most, in perchlorates, where our DFT code's match a calculation with all the electrons."}, "notes": ["Sites are numbered by element in the order of the structure's list, and are given only where an element's atoms differ by 0.05 e or more.", "A Bader charge is not an oxidation state: in a salt it's usually smaller, and in an alloy it also counts how the atoms share the space.", "Our own script averages the atoms' charges, and gives any maximum of the density on a bond between two like atoms of a non-metal or metalloid to those atoms.", "Electrons between the atoms, as in an electride, count as an atom's unless the density has a maximum there."], "caution": "The crystal's structure or ground state is in some doubt; see the notes after the results.", "structure": {"cell": {"a": 4.562}, "sites": [["Zr", "1a", 0, 0, 0], ["Zr", "3c", 0, 0.5, 0.5], ["N", "1b", 0.5, 0.5, 0.5]], "relaxed_in": "r²SCAN", "starting_structure": "a calculated one from the Alexandria database"}, "values": {"mean_charges_e": {"Zr": 0.51, "N": -2.04}, "charges_of_unlike_sites_e": {"Zr1": -0.15, "Zr2": 0.73}, "mean_basin_volumes_Å3": {"Zr": 20.6, "N": 12.6}}, "ground_state": {"method": "r²SCAN", "program": "our DFT code", "energy_above_hull_meV_per_atom": 43, "magnetic_order": "none"}, "notes_on_the_results": {"notes": ["The remaining notes are on the crystal's structure and ground state.", "The crystal lies 43 meV per atom above another structure of this formula, one from Alexandria in space group Cmce."]}, "run_times": {"this_property": ["Our DFT code, r²SCAN single point with Bader charges (5 atoms, 11×11×11 k-mesh): 11 s on 4 vCPUs (AMD EPYC)."]}}